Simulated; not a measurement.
{"formula": "Ba3MgTa2O9", "space_group": "P-3m1", "property": "each d shell's own U and V, and the gap and moments with them", "method": {"name": "linear response for U and V, starting from the crystal as relaxed in r²SCAN", "program": "dft", "settings": {"element": "Ta"}, "run_in": "PBEsol+U+V", "as_run": ["The DFT code calculated U and V by linear response in PBEsol, without spin and with no atom moved, and repeated that until they were self-consistent."], "by_quantity": ["band gap: PBEsol with its own U and V"], "in_general": "U, the repulsion within a d shell, and V, that with the ligands' p shells, come from their occupations' response to shifted levels, self-consistently in PBEsol, on the ground state's structure and magnetic order. A U belongs to its functional and orbitals, here the 2+ ions'. Gaps missed measured ones by 0.7 eV on average. A 3d oxide's valence top can be falsely O p, as in LiCoO₂. The DFT code calculates the states, their responses and each U and V. Our own scripts take means, gaps and orbitals' shares from its outputs, and the middle of any V that it gives only as a range.", "caveats": ["U and V are calculated, but the orbitals on which they act were chosen here partly for giving gaps nearer to some measured ones, perhaps including this crystal's."]}, "notes": ["The DFT code calculated U and V by linear response in PBEsol, without spin and with no atom moved, and repeated that until they were self-consistent."], "structure": {"cell": {"a": 5.781, "c": 7.102}, "sites": [["Ba", "1a", 0, 0, 0], ["Ba", "2d", "1/3", "2/3", 0.3363], ["Mg", "1b", 0, 0, 0.5], ["Ta", "2d", "1/3", "2/3", 0.823], ["O", "3e", 0.5, 0, 0], ["O", "6i", 0.1719, 0.8281, 0.6752]], "relaxed_in": "r²SCAN", "starting_structure": "a measured one from the Crystallography Open Database"}, "values": {"mean_U_by_linear_response_in_eV": 3.53, "mean_V_to_the_ligands_by_linear_response_in_eV": 1.2, "band_gap_by_PBEsol+U+V_in_eV": 4.16, "largest_moment_of_an_atom_by_PBEsol+U+V_in_μB": 0, "d_share_of_the_valence-band_top_by_PBEsol+U+V_in_%": 0}, "notes_on_the_results": {"notes": ["U: Ta 3.53 eV. V: Ta–O 1.31 eV at 1.93 Å and 1.08 eV at 2.09 Å.", "Raising the d levels of one Ta atom drives electrons out of its shell at 0.351 per eV with the potential held, and at 0.169 once the other electrons have responded. U is roughly the difference of those two rates' reciprocals.", "Occupations of the natural d orbitals, out of 1: Ta, 2.82 electrons, 0.33 × 2, 0.25 × 3 of each spin.", "Band gap: U and V give 4.16 eV, the same U alone gives 3.70 eV, and plain PBEsol gives 3.35 eV.", "Within 0.3 eV of the k-mesh's band edges, the valence band is 98% O p, and the conduction band 70% Ta d, 13% O p and 16% other orbitals. Here d is counted on the 2+ ions' orbitals, and the other orbitals are all the rest, such as s bands and the other cations' empty shells."]}, "run_times": {"this_calculation": ["PBEsol+U+V self-consistent Hubbard parameters by DFPT with ground states and bands (15 atoms, 2×2×2 k-mesh, 9-point q-mesh): 66 s on 16 vCPUs (AMD EPYC)."]}}